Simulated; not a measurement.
{"formula": "Pd6Pt3Sn", "space_group": "P2_1/m", "property": "vacancy", "of": {"defect": "Sn vacancy", "charge": 0}, "method": {"name": "r²SCAN supercell, relaxed in a fixed cell", "program": "dft", "known_error": "In 25 pure metals the vacancy's energy was 0.3 eV from the measured one on average and up to 1.1 eV off; no alloy or metallic compound was checked, and of magnetic compounds only two oxides, whose O vacancies were 0.3 and 0.9 eV too high."}, "notes": ["It is in a supercell of 60 atoms that repeats every 9.6 Å.", "In the compound the chemical potential of Sn is at most its element's, and wherever it is lower, the vacancy costs less by as much.", "The values leave out spin–orbit coupling."], "structure": {"cell": {"a": 8.763, "b": 3.969, "c": 8.907, "beta": 91.41}, "sites": [["Pd", "2e", 0.1386, 0.25, 0.1886], ["Pd", "2e", 0.2509, 0.25, 0.4926], ["Pd", "2e", 0.3596, 0.25, 0.7955], ["Pd", "2e", 0.6546, 0.25, 0.7048], ["Pd", "2e", 0.7575, 0.25, 0.0026], ["Pd", "2e", 0.8412, 0.25, 0.3091], ["Pt", "2e", 0.4493, 0.25, 0.0982], ["Pt", "2e", 0.5452, 0.25, 0.4029], ["Pt", "2e", 0.9508, 0.25, 0.5966], ["Sn", "2e", 0.0669, 0.25, 0.8757]], "relaxed_in": "r²SCAN", "starting_structure": "a calculated one from the Alexandria database"}, "values": {"formation_energy_with_its_atom_put_in_its_element_eV": 2.22, "the_same_with_no_atom_moved_eV": 2.62, "element_as": "grey Sn (space group Fd-3m)", "change_of_net_moment_muB": 0.0}, "ground_state": {"method": "r²SCAN", "program": "dft", "energy_above_hull_meV_per_atom": 47, "magnetic_order": "none"}, "notes_on_the_results": {"notes": ["Relaxing moves the nearest atoms: 1 Pt by 0.06 Å inwards; 9 Pd by between 0.13 Å inwards and 0.12 Å outwards.", "A learned potential (PET-OMat) gave DFT its first guess, and found no other low minimum by pushing the atoms around this vacancy."]}, "run_times": {"this_property": ["The learned potential PET-OMat, relaxations of a supercell with a vacancy (59 atoms, 1 defect position): 23 s on 16 vCPUs (AMD EPYC).", "r²SCAN relaxation in a fixed cell, 2 runs (3×3×3 k-mesh, 4 steps): 1.8 min (59 atoms) and 4.1 min (60 atoms) on 16 vCPUs.", "r²SCAN single point, 5 runs: from 3.2 min (20 atoms, 540 k-points) to 8.0 min (59 atoms, 3×3×3 k-mesh, spin-polarised) on 16 vCPUs, summing to 25 min.", "r²SCAN single point (20 atoms, 81 k-points): 75 s on 4 vCPUs (Intel Xeon).", "Together these used 8.4 vCPU-hours.", "Its runs, timed or not, include those on the perfect crystal, but not any shared ones behind its element's energy."]}}